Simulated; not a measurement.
{"formula": "VHBrCl6", "space_group": "P1", "property": "Bader charges", "method": {"name": "r²SCAN+rVV10, with Bader's analysis of the density", "program": "our DFT code", "known_error": "In our tests on over 100 crystals, our DFT code's and VASP's mean charges of an element differed by 0.01 e in the median, and by about 0.3 e at most, in perchlorates, where our DFT code's match a calculation with all the electrons."}, "notes": ["Sites are numbered by element in the order of the structure's list, and are given only where an element's atoms differ by 0.05 e or more.", "A Bader charge is not an oxidation state: in a salt it's usually smaller, and in an alloy it also counts how the atoms share the space.", "Our own script averages the atoms' charges, and gives any maximum of the density on a bond between two like atoms of a non-metal or metalloid to those atoms.", "The remaining notes are on the crystal's structure and ground state.", "Without a U, the gap in r²SCAN+rVV10 of a compound with moments on an open d shell can be several times too narrow.", "r²SCAN+rVV10 can choose the wrong magnetic order, or give one to a crystal that really has none."], "structure": {"cell": {"a": 5.913, "b": 6.809, "c": 7.679, "alpha": 119.48, "beta": 101.05, "gamma": 109.42}, "sites": [["V", "1a", 0, 0, 0], ["H", "1a", 0.334, 0.559, 0.7246], ["Br", "1a", 0.0736, 0.7643, 0.3972], ["Cl", "1a", 0.0556, 0.7165, 0.6929], ["Cl", "1a", 0.1346, 0.7662, 0.1046], ["Cl", "1a", 0.3723, 0.3403, 0.172], ["Cl", "1a", 0.4989, 0.4781, 0.7502], ["Cl", "1a", 0.7558, 0.0491, 0.7881], ["Cl", "1a", 0.8236, 0.0904, 0.2349]], "relaxed_in": "r²SCAN+rVV10", "starting_structure": "a calculated one from the Alexandria database"}, "values": {"mean_charges_e": {"V": 1.86, "H": 0.36, "Br": 0.2, "Cl": -0.4}, "charges_of_unlike_sites_e": {"Cl1": -0.41, "Cl2": -0.33, "Cl3": -0.37, "Cl4": -0.34, "Cl5": -0.48, "Cl6": -0.48}, "mean_basin_volumes_Å3": {"V": 8.7, "H": 3.9, "Br": 31.6, "Cl": 30.0}}, "ground_state": {"method": "r²SCAN+rVV10", "program": "our DFT code", "energy_above_hull_meV_per_atom": 54, "magnetic_order": "antiferromagnetic"}, "run_times": {"this_property": ["Our DFT code, r²SCAN+rVV10 single point with Bader charges (18 atoms, 105 k-points, spin-polarised): 2.2 min on 16 vCPUs (Intel Xeon)."]}}